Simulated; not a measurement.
{"formula": "Sm3CoGaS7", "space_group": "P6_3", "property": "band gap and magnetic moments under pressure", "method": {"name": "r²SCAN, from cells of slightly less and more volume with the shape and atoms relaxed, at 0 K", "program": "our DFT code", "known_error": "In our tests of r²SCAN on nine mostly stiff crystals without moments, the gap's dE/d ln V was on average 1.0 eV from the measured one and its dE/dP 7 meV per GPa, though a soft crystal's error per GPa can be many times that, and those tests say nothing of a magnet's slopes; none of those tests used our PAW files with 4f in the core."}, "notes": ["With 4f held in the core, the band edges are those of the other electrons, and the real crystal may have a 4f level between them.", "The remaining notes are on the crystal's structure and ground state.", "Sm is calculated as trivalent, with its 4f electrons held in the core, so their moment and levels are left out. Its PAW file is pslibrary's, regenerated with an added f projector that was set by agreement with VASP.", "Sm's empty 4f level may really lie below the conduction band, and narrow the gap.", "r²SCAN can choose the wrong magnetic order, or give one to a crystal that really has none."], "caution": "Some of these results are doubtful; see the notes after them.", "values": {"gap_slope_with_pressure_meV_per_GPa": -48.8, "gap_slope_with_log_volume_eV": 3.14, "least_direct_gap_slope_with_log_volume_eV": 3.14, "log_moment_slope_with_log_volume": -0.02, "hydrostatic_bulk_modulus_GPa": 64.4}, "structure": {"cell": {"a": 9.769, "c": 6.184}, "sites": [["Sm", "6c", 0.1559, 0.3766, 0], ["Co", "2a", 0, 0, 0.1802], ["Ga", "2b", "1/3", "2/3", 0.5755], ["S", "2b", "1/3", "2/3", 0.2127], ["S", "6c", 0.0902, 0.5679, 0.7269], ["S", "6c", 0.0996, 0.2324, 0.4142]], "relaxed_in": "r²SCAN", "starting_structure": "a calculated one from the Materials Project"}, "ground_state": {"method": "r²SCAN", "program": "our DFT code", "energy_above_hull_meV_per_atom": 16, "band_gap_eV": 0.75, "magnetic_order_without_4f_moments": "antiferromagnetic", "kind_of_order_is_decided_in_this_method": false}, "notes_on_the_results": {"notes": ["With 2% less and more volume (steps of 0.02 in ln V), and the shape and atoms relaxed, in the same magnetic order, the pressure changes by +1.34 and −1.23 GPa, which is a bulk modulus of 64.4 GPa. Each 1% of volume changes a by 0.34% and c by 0.31%.", "The r²SCAN gap changes by −64 meV when squeezed and by +62 meV when stretched, so dE/d ln V is 3.14 eV and dE/dP is −48.8 meV per GPa.", "The gap stays direct, so the least direct gap has nearly the same slope.", "The integral of the spin density's size, which is 0.26 μB per atom, changes by +0.03% when squeezed and by −0.04% when stretched, so d ln m/d ln V is −0.02.", "Its elastic constants didn't settle whether the structure is mechanically stable, and these results are for it with its symmetry kept.", "The remaining notes are on the crystal's structure and ground state.", "In its magnetic order, a distortion shifts atoms by up to 0.02 Å, which is averaged out in the structure that is given.", "Without a U, the gap in r²SCAN of a compound with moments on an open d shell can be several times too narrow."]}, "run_times": {"this_property": ["Our DFT code, r²SCAN relaxation in a fixed cell, 7 runs (48 atoms, 40 k-points, spin-polarised): from 1.7 min (3 steps) to 4.0 min (5 steps) on 16 vCPUs, summing to 19 min.", "Our DFT code, r²SCAN single point with band energies, 3 runs (48 atoms, 40 k-points, bands at 40 k-points, spin-polarised): 2.3 to 3.5 min each on 16 vCPUs (AMD EPYC), summing to 8.7 min.", "Together these used 7.5 vCPU-hours."]}}